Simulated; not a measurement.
{"formula": "Ca2NH", "space_group": "Fd-3m", "property": "electronic permittivity and Born charges", "method": {"name": "HSE06 perturbation theory, with the ions held, on the structure from r²SCAN", "program": "dft", "known_error": "In our tests of HSE06 on 19 crystals without moments, the electronic permittivity was typically 2% from the measured one, and at worst 35% too low, but no tested crystal was molecular or hydrogen-bonded."}, "notes": ["The indices and the reflectance, at normal incidence, hold well below the gap and above the vibrations, and the polarisability is by Clausius and Mossotti's relation.", "Tensors have x along a and y in the plane of a and b, and a Born tensor is that of the atom at its site's listed position, with a row for each direction of the field.", "The structure's stability wasn't tested in HSE06.", "The remaining notes are on the crystal's structure and ground state.", "The gap in r²SCAN is typically 20 to 30% too narrow, by our tests."], "values": {"electronic_permittivity": 4.58, "refractive_index": 2.14, "principal_refractive_indices": [2.141, 2.141, 2.141], "birefringence": 0.0, "reflectance_below_the_gap": 0.132, "electronic_polarisability_Å3_per_formula_unit": 8.27, "electronic_permittivity_tensor": [[4.58, 0, 0], [0, 4.58, 0], [0, 0, 4.58]], "born_charges_e": [{"site": "Ca", "mean": 2.09, "tensor": [[2.09, -0.09, -0.09], [-0.09, 2.09, -0.09], [-0.09, -0.09, 2.09]]}, {"site": "N", "mean": -3.05, "tensor": [[-3.05, -0.36, -0.36], [-0.36, -3.05, -0.36], [-0.36, -0.36, -3.05]]}, {"site": "H", "mean": -1.12, "tensor": [[-1.12, 0.05, 0.05], [0.05, -1.12, 0.05], [0.05, 0.05, -1.12]]}]}, "structure": {"origin_choice": 2, "cell": {"a": 10.061}, "sites": [["Ca", "32e", 0.238, 0.238, 0.238], ["N", "16c", 0, 0, 0], ["H", "16d", 0.5, 0.5, 0.5]], "relaxed_in": "r²SCAN", "starting_structure": "a measured one, of the deuterated compound, from the Crystallography Open Database"}, "ground_state": {"method": "r²SCAN", "program": "dft", "energy_above_hull_meV_per_atom": 0, "magnetic_order": "none"}, "run_times": {"this_property": ["HSE06 single point (16 atoms, 16 k-points): 9 s on 16 vCPUs (AMD EPYC).", "HSE06 DFPT permittivity and Born charges with their ground state (16 atoms, 16 k-points, further k-points of its own for the field's response): 31 s on 16 vCPUs (AMD EPYC).", "Together these used 11 vCPU-minutes."]}}